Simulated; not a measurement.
{"formula": "Sr2ZnGe3", "space_group": "Fmmm", "property": "electric field gradients and quadrupole couplings", "method": {"name": "r²SCAN", "program": "dft", "known_error": "In our tests on 74 crystals, 83 quadrupole couplings of various elements lay typically 10% from the measured ones, and within 25% four times in five, though small ones can be far off."}, "notes": ["The gradients are for atoms at rest. Vzz is the tensor's principal value of largest size. A coupling is the size of eQVzz/h, for the isotope's tabulated quadrupole moment Q (Stone, IAEA, INDC(NDS)-0833, 2021). A site's number counts its element's sites in the structure's order."], "caution": "Some of these results are doubtful; see the notes after them.", "structure": {"cell": {"a": 8.557, "b": 9.345, "c": 14.733}, "sites": [["Sr", "8f", 0.25, 0.25, 0.25], ["Sr", "8h", 0, 0.2401, 0], ["Zn", "8i", 0, 0, 0.3337], ["Ge", "8i", 0, 0, 0.1687], ["Ge", "16n", 0.243, 0, 0.4154]], "relaxed_in": "r²SCAN", "starting_structure": "a calculated one from the Alexandria database"}, "values": {"sites": {"Sr1": {"Vzz_1e21_V_per_m2": 1.08, "asymmetry": 0.01, "isotope": "87Sr", "quadrupole_coupling_size_MHz": 7.98, "highest_NQR_line_MHz": 1.33}, "Sr2": {"Vzz_1e21_V_per_m2": -1.0, "asymmetry": 0.92, "isotope": "87Sr", "quadrupole_coupling_size_MHz": 7.39, "highest_NQR_line_MHz": 1.14}, "Zn": {"Vzz_1e21_V_per_m2": 3.42, "asymmetry": 0.04, "Vzz_axis": "along b", "isotope": "67Zn", "quadrupole_coupling_size_MHz": 10.1, "highest_NQR_line_MHz": 3.03}, "Ge1": {"Vzz_1e21_V_per_m2": -9.33, "asymmetry": 0.92, "isotope": "73Ge", "quadrupole_coupling_size_MHz": 44.2, "highest_NQR_line_MHz": 6.84}, "Ge2": {"Vzz_1e21_V_per_m2": 7.97, "asymmetry": 0.99, "isotope": "73Ge", "quadrupole_coupling_size_MHz": 37.8, "highest_NQR_line_MHz": 5.77}}}, "ground_state": {"method": "r²SCAN", "program": "dft", "energy_above_hull_meV_per_atom": 26, "magnetic_order": "none"}, "notes_on_the_results": {"notes": ["At Sr1, Sr2, Ge1 and Ge2, a coarser mesh of k-points may change the gradient by up to a quarter, or by 0.04 × 10²¹ V/m² where it is small.", "Where the asymmetry is near 1, Vzz's sign and axis say little."]}, "run_times": {"this_property": ["r²SCAN single point with electric field gradients (12 atoms, 720 k-points): 27 s on 16 vCPUs (Intel Xeon).", "r²SCAN single point with electric field gradients (12 atoms, 288 k-points): 48 s on 4 vCPUs (Intel Xeon).", "Together these used 10 vCPU-minutes."]}}